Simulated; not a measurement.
{"formula": "Y2Sc4Te9", "space_group": "P-3c1", "property": "refractive index and optical absorption", "method": {"name": "r²SCAN+rVV10 by independent particles, moved to HSE06's gap, without excitons, local fields, phonons or spin–orbit coupling", "program": "dft", "known_error": "In our tests on 54 crystals with direct gaps over 1.2 eV, it missed the refractive index measured below the gap by 3% on average, while Abbe numbers were about a quarter too high, and absorption near the edge was often only half the measured."}, "notes": ["If p, d or f levels of Te form a band edge, spin–orbit coupling mixes them, which can shrink the spread between polarisations.", "The onsets share the error of HSE06's gap. In our tests on 150 semiconductors to which it gave 1 to 4 eV, HSE06 missed the measured gap by 0.3 eV on average, and was up to about 1 eV too narrow in ionic ones.", "The remaining notes are on the crystal's structure and ground state.", "Without spin–orbit coupling, a narrow gap in r²SCAN+rVV10 of a compound of Sb, Te, Hg or Tl can be too wide as well as too narrow.", "With spin–orbit coupling a gap in r²SCAN+rVV10 is usually too narrow, so it needn't be nearer the real one than the gap without."], "caution": "Some of these results are doubtful; see the notes after them.", "structure": {"cell": {"a": 7.372, "c": 20.285}, "sites": [["Y", "4c", 0, 0, 0.1568], ["Sc", "4d", "1/3", "2/3", 0.0065], ["Sc", "4d", "1/3", "2/3", 0.3267], ["Te", "6f", 0.3308, 0, 0.25], ["Te", "12g", 0.014, 0.361, 0.9178]], "relaxed_in": "r²SCAN+rVV10", "starting_structure": "a calculated one from the Alexandria database"}, "values": {"refractive_index_at_long_wavelengths": 3.12, "electronic_permittivity": 9.73, "refractive_index_at_589_nm": 4.21, "refractive_index_at_589_nm_by_polarisation": {"across c": 4.28, "along c": 4.07}, "birefringence_at_long_wavelengths": 0.086, "birefringence_at_589_nm": 0.21, "abbe_number": null, "onset_of_direct_absorption_at_1_per_μm_eV": 1.47, "onset_above_band_gap_eV": 0.17, "onset_of_direct_absorption_at_10_per_μm_eV": 2.0, "direct_absorption_at_589_nm_per_μm": 19, "efficiency_of_an_ideal_solar_cell_0.5_μm_thick_by_direct_absorption_percent": 28.0}, "ground_state": {"method": "r²SCAN+rVV10", "program": "dft", "energy_above_hull_meV_per_atom": 52, "magnetic_order": "none"}, "notes_on_the_results": {"notes": ["Every transition is moved up by 0.47 eV, which makes the least direct gap 1.38 eV, as in HSE06. The band gap in HSE06 is 1.30 eV, and without phonons nothing is absorbed between the two.", "The transition across r²SCAN+rVV10's least direct gap, at Γ, is allowed: its Kane energy 2|p|²/m is 1.29 eV, as a mean over polarisations (0.00 across c and 3.9 along c).", "Some polarisation reaches 1 per μm at 1.40 eV, and at 1.63 eV all of them do, a spread of 0.23 eV. By axis, it is first reached at 1.63 eV across c and 1.40 eV along c.", "Up to 8 eV, the mean ε₂, smoothed by 0.1 eV, has a peak of 12 at 2.7 eV.", "Light of 589 nm lies above the direct gap, so the index there is the real part of a complex one, which we haven't tested and which can change fast with the wavelength. The mean index rises by 0.0184 from 656 to 486 nm, for an Abbe number of 174.4, which doesn't count, since the crystal absorbs at or near those wavelengths.", "Sunlight (AM1.5G) offers 35.8 mA/cm² above the band gap of 1.30 eV, of which a film 500 nm thick on a mirror, with no reflection at its front, absorbs 30.3 by direct transitions. With only the radiative loss of a perfect absorber with that gap, a film's efficiency would be 28.0%.", "Spin–orbit coupling, which is left out, narrows the least direct gap by 0.28 eV, and may move the onsets by as much.", "The remaining notes are on the crystal's structure and ground state.", "The ground state's band edges weren't searched for again with spin–orbit coupling, so its gap with that may be too wide."]}, "run_times": {"this_property": ["HSE06 single point with band energies (30 atoms, 9 k-points, bands at 4 k-points): 92 s on 32 vCPUs (Intel Xeon).", "r²SCAN+rVV10 single point with independent-particle optics (30 atoms, 50 k-points, 435 bands, k·p interpolation between the k-points): 1.9 min on 16 vCPUs (Intel Xeon).", "r²SCAN+rVV10 single point with independent-particle optics (30 atoms, 50 k-points, 1 k-point for the optics, 108 empty bands): 52 s on 16 vCPUs (Intel Xeon).", "Together these used 93 vCPU-minutes."]}}